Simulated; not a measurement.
{"formula": "Fe3O4", "space_group": "Fd-3m", "property": "the elastic constants, and the bulk, shear and Young's moduli", "method": {"name": "small strains, starting from the crystal as relaxed in PBE", "program": "our DFT code", "run_in": "PBE", "as_run": ["Our DFT code strained the relaxed crystal, in PBE."], "in_general": "The cell is strained slightly along each independent direction, its atoms are relaxed, and the elastic constants are read from the stresses, in the ground state's own method and magnetic order. The moduli are Hill's means for a dense polycrystal at 0 K. They say how a perfect crystal gives at first, and nothing of when it yields or breaks. Our DFT code, VASP or ABINIT gives the forces and stresses, and our own scripts fit the constants to them. Outside our DFT code they also relax the atoms, and they correct VASP's stress for its cutoff.", "caveats": ["The ground state's runs didn't search the filling of the open d or f shell, so a state of lower energy, perhaps with a gap, may have been missed."]}, "notes": ["Our DFT code strained the relaxed crystal, in PBE."], "structure": {"origin_choice": 2, "cell": {"a": 8.387}, "sites": [["Fe", "8a", 0.125, 0.125, 0.125], ["Fe", "16d", 0.5, 0.5, 0.5], ["O", "32e", 0.2545, 0.2545, 0.2545]], "relaxed_in": "PBE", "starting_structure": "a measured one from the Crystallography Open Database"}, "values": {"bulk_modulus_in_GPa": 170, "shear_modulus_in_GPa": 55, "Young's_modulus_in_GPa": 148}, "notes_on_the_results": {"notes": ["Elastic constants in GPa (atoms relaxed under strains of about 2%): C₁₁ = 232, C₁₂ = 139, C₄₄ = 60.6.", "A polycrystal, by Hill's mean: bulk modulus 170 GPa, shear modulus 54.6 GPa, Young's modulus 148 GPa, Poisson's ratio 0.35."]}, "run_times": {"this_calculation": ["Our DFT code, PBE relaxation in a fixed cell for the elastic constants, 3 runs (14 atoms, 12×12×12 k-mesh, spin-polarised): from 15 s (1 step) to 3.1 min (4 steps) on 16 vCPUs, summing to 5.2 min."]}}